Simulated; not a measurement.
{"series": "The P–Sn system: Hall coefficients", "what_changes": "the structure, and the share of Sn where the formulas differ", "about": "These values are gathered from the members' own records, and the series may have further members that aren't given here. A pair of members is compared in the methods that have both. The methods disagree on it if two put it in opposite orders, each by more than any stated margin, and it's otherwise too close to tell if one is within that margin. Signs are counted likewise. A percentage is null where the mean size is within the margin. Agreement between methods doesn't show that they're right.", "quantities": [{"quantity": "the mean weak-field Hall coefficient at 295 K, for equal mean free paths, in 1e-10 m³/C", "methods_and_checks": ["Plane-wave PAW DFT, on perfect crystals at zero pressure, some of which may really be disordered, or stable only at another pressure or temperature. The main method is r²SCAN. Every method takes the main one's 0 K lattice. The transport is semiclassical, and the scattering isn't calculated: all states are assumed to have equal paths. The mean is a third of the Hall tensor's trace, and is negative for electrons. Our Hall coefficients missed their lab check, which was fixed beforehand for equal paths. In 15 nonmagnetic compounds at room temperature, two of them silicides and none an aluminide, the main method's differed from the measured ones by a median 59%, with one sign wrong, and 5 of 14 elements' signs were wrong too. For equal times the compounds' differed by 57%, with no sign wrong. With the phonons' own scattering they differed by 39%, with no sign wrong, in the 14 that gave a value. Most of the measurements are of films or were read off figures, and three doubtful ones were left out. Other studies of three of our worst misses, which we looked for only afterwards, differ from those used by up to tenfold and lie nearer to ours, so these figures may overstate our errors up to twofold."], "members": [{"member": "SnP3 (R-3m)", "r²SCAN": -2.29, "PBEsol": -2.35, "LAK": -2.24, "HSE06": -2.34, "r²SCAN with spin–orbit coupling": -2.28}, {"member": "SnP (Fm-3m)", "r²SCAN": -2.37, "PBEsol": -2.32, "LAK": -2.42, "HSE06": -2.37, "r²SCAN with spin–orbit coupling": -2.36}, {"member": "SnP (I4mm)", "note": "In r²SCAN its ρλ differs 7.9-fold between directions, so a polycrystal's Hall coefficient can lie far from this mean.", "r²SCAN": -2.92, "PBEsol": -2.99, "LAK": -2.85, "HSE06": -2.91, "r²SCAN with spin–orbit coupling": -2.92}, {"member": "Sn4P3 (R-3m)", "note": "The mean Hall coefficient's sign depends on the scattering: r²SCAN's for equal paths is the opposite of that for equal times and the phonons' own scattering in r²SCAN, and so may be wrong.", "r²SCAN": 2.45, "PBEsol": 2.59, "LAK": 2.78, "HSE06": 3.14, "r²SCAN with spin–orbit coupling": 2.39}], "agreement": {"margin": 0.05, "all methods": {"on_each_member's_sign": {"agree": 4, "disagree": 0}, "on_each_pair's_order": {"agree": 5, "disagree": 0, "too_close_to_tell": 1}}, "PBEsol against r²SCAN": {"on_each_member's_sign": {"agree": 4, "disagree": 0}, "on_each_pair's_order": {"agree": 5, "disagree": 0, "too_close_to_tell": 1}, "mean_difference": 0.015, "mean_absolute_difference_as_percent_of_the_mean_size": 3.2, "mean_absolute_difference_in_changes_between_members_as_percent_of_their_mean_size": 4.6}, "LAK against r²SCAN": {"on_each_member's_sign": {"agree": 4, "disagree": 0}, "on_each_pair's_order": {"agree": 6, "disagree": 0}, "mean_difference": 0.1, "mean_absolute_difference_as_percent_of_the_mean_size": 5.0, "mean_absolute_difference_in_changes_between_members_as_percent_of_their_mean_size": 7.2}, "HSE06 against r²SCAN": {"on_each_member's_sign": {"agree": 4, "disagree": 0}, "on_each_pair's_order": {"agree": 5, "disagree": 0, "too_close_to_tell": 1}, "mean_difference": 0.162, "mean_absolute_difference_as_percent_of_the_mean_size": 7.5, "mean_absolute_difference_in_changes_between_members_as_percent_of_their_mean_size": 13.8}, "r²SCAN with spin–orbit coupling against r²SCAN": {"on_each_member's_sign": {"agree": 4, "disagree": 0}, "on_each_pair's_order": {"agree": 6, "disagree": 0}, "mean_difference": -0.01, "mean_absolute_difference_as_percent_of_the_mean_size": 0.8, "mean_absolute_difference_in_changes_between_members_as_percent_of_their_mean_size": 1.4}}}, {"quantity": "the mean weak-field Hall coefficient at 295 K, for equal relaxation times, in 1e-10 m³/C", "methods_and_checks": ["Plane-wave PAW DFT, on perfect crystals at zero pressure, some of which may really be disordered, or stable only at another pressure or temperature. The main method is r²SCAN. Every method takes the main one's 0 K lattice. The transport is semiclassical, and the scattering isn't calculated: all states are assumed to have equal times. The mean is a third of the Hall tensor's trace, and is negative for electrons. Our Hall coefficients missed their lab check, which was fixed beforehand for equal paths. In 15 nonmagnetic compounds at room temperature, two of them silicides and none an aluminide, the main method's differed from the measured ones by a median 59%, with one sign wrong, and 5 of 14 elements' signs were wrong too. For equal times the compounds' differed by 57%, with no sign wrong. With the phonons' own scattering they differed by 39%, with no sign wrong, in the 14 that gave a value. Most of the measurements are of films or were read off figures, and three doubtful ones were left out. Other studies of three of our worst misses, which we looked for only afterwards, differ from those used by up to tenfold and lie nearer to ours, so these figures may overstate our errors up to twofold."], "members": [{"member": "SnP3 (R-3m)", "r²SCAN": -7.21, "PBEsol": -6.93, "LAK": -7.38, "HSE06": -7.12, "r²SCAN with spin–orbit coupling": -7.23}, {"member": "SnP (Fm-3m)", "r²SCAN": -1.92, "PBEsol": -1.82, "LAK": -2.06, "HSE06": -1.92, "r²SCAN with spin–orbit coupling": -1.9}, {"member": "SnP (I4mm)", "note": "In r²SCAN its ρλ differs 7.9-fold between directions, so a polycrystal's Hall coefficient can lie far from this mean.", "r²SCAN": -2.95, "PBEsol": -2.96, "LAK": -2.91, "HSE06": -2.9, "r²SCAN with spin–orbit coupling": -2.94}, {"member": "Sn4P3 (R-3m)", "note": "The mean Hall coefficient's sign depends on the scattering: r²SCAN's for equal paths is the opposite of that for equal times and the phonons' own scattering in r²SCAN, and so may be wrong.", "r²SCAN": -2.71, "PBEsol": -2.53, "LAK": -2.38, "HSE06": -2.23, "r²SCAN with spin–orbit coupling": -2.72}], "agreement": {"margin": 0.05, "all methods": {"on_each_member's_sign": {"agree": 4, "disagree": 0}, "on_each_pair's_order": {"agree": 6, "disagree": 0}}, "PBEsol against r²SCAN": {"on_each_member's_sign": {"agree": 4, "disagree": 0}, "on_each_pair's_order": {"agree": 6, "disagree": 0}, "mean_difference": 0.138, "mean_absolute_difference_as_percent_of_the_mean_size": 3.9, "mean_absolute_difference_in_changes_between_members_as_percent_of_their_mean_size": 5.9}, "LAK against r²SCAN": {"on_each_member's_sign": {"agree": 4, "disagree": 0}, "on_each_pair's_order": {"agree": 6, "disagree": 0}, "mean_difference": 0.015, "mean_absolute_difference_as_percent_of_the_mean_size": 4.6, "mean_absolute_difference_in_changes_between_members_as_percent_of_their_mean_size": 10.4}, "HSE06 against r²SCAN": {"on_each_member's_sign": {"agree": 4, "disagree": 0}, "on_each_pair's_order": {"agree": 6, "disagree": 0}, "mean_difference": 0.155, "mean_absolute_difference_as_percent_of_the_mean_size": 4.2, "mean_absolute_difference_in_changes_between_members_as_percent_of_their_mean_size": 9.2}, "r²SCAN with spin–orbit coupling against r²SCAN": {"on_each_member's_sign": {"agree": 4, "disagree": 0}, "on_each_pair's_order": {"agree": 6, "disagree": 0}, "mean_difference": 0.0, "mean_absolute_difference_as_percent_of_the_mean_size": 0.4, "mean_absolute_difference_in_changes_between_members_as_percent_of_their_mean_size": 0.9}}}, {"quantity": "the mean weak-field Hall coefficient at 295 K, for the phonons' own scattering, in 1e-10 m³/C", "methods_and_checks": ["Plane-wave PAW DFT, on perfect crystals at zero pressure, some of which may really be disordered, or stable only at another pressure or temperature. The main method is r²SCAN. The linearised Boltzmann equation was solved at 295 K, at each functional's own 0 K lattice and without spin–orbit coupling, with harmonic phonons and their couplings from density-functional perturbation theory. It leaves out thermal expansion, anharmonicity, defects and all other scattering. The mean is a third of the Hall tensor's trace, and is negative for electrons. Our Hall coefficients missed their lab check, which was fixed beforehand for equal paths. In 15 nonmagnetic compounds at room temperature, two of them silicides and none an aluminide, the main method's differed from the measured ones by a median 59%, with one sign wrong, and 5 of 14 elements' signs were wrong too. For equal times the compounds' differed by 57%, with no sign wrong. With the phonons' own scattering they differed by 39%, with no sign wrong, in the 14 that gave a value. Most of the measurements are of films or were read off figures, and three doubtful ones were left out. Other studies of three of our worst misses, which we looked for only afterwards, differ from those used by up to tenfold and lie nearer to ours, so these figures may overstate our errors up to twofold."], "members": [{"member": "SnP3 (R-3m)", "r²SCAN": -9.09}, {"member": "SnP (Fm-3m)", "r²SCAN": -2.34, "PBEsol": -2.0, "RPBE": -2.27}, {"member": "SnP (I4mm)", "note": "In r²SCAN its ρλ differs 7.9-fold between directions, so a polycrystal's Hall coefficient can lie far from this mean.", "r²SCAN": -2.28, "PBEsol": -2.83, "RPBE": -2.22}, {"member": "Sn4P3 (R-3m)", "r²SCAN": -2.57}], "agreement": {"margin": 0.05, "all methods": {"on_each_member's_sign": {"agree": 2, "disagree": 0}, "on_each_pair's_order": {"agree": 0, "disagree": 1}}, "PBEsol against r²SCAN": {"on_each_member's_sign": {"agree": 2, "disagree": 0}, "on_each_pair's_order": {"agree": 0, "disagree": 1}, "mean_difference": -0.105, "mean_absolute_difference_as_percent_of_the_mean_size": 19.3, "mean_absolute_difference_in_changes_between_members_as_percent_of_their_mean_size": 1483.3}, "RPBE against r²SCAN": {"on_each_member's_sign": {"agree": 2, "disagree": 0}, "on_each_pair's_order": {"agree": 0, "disagree": 0, "too_close_to_tell": 1}, "mean_difference": 0.065, "mean_absolute_difference_as_percent_of_the_mean_size": 2.8, "mean_absolute_difference_in_changes_between_members_as_percent_of_their_mean_size": 16.7}}}, {"quantity": "the transverse magnetoresistance at 295 K, in 10 T and for a path of 10 nm, in %", "methods_and_checks": ["Plane-wave PAW DFT, on perfect crystals at zero pressure, some of which may really be disordered, or stable only at another pressure or temperature. The main method is r²SCAN. Every method takes the main one's 0 K lattice. The transport is semiclassical, and the scattering isn't calculated: all states are assumed to have equal paths. It's a mean over three axes at right angles, and has no lab check."], "members": [{"member": "SnP3 (R-3m)", "r²SCAN": 0.51, "PBEsol": 0.61, "LAK": 0.4, "HSE06": 0.46, "r²SCAN with spin–orbit coupling": 0.51}, {"member": "SnP (Fm-3m)", "r²SCAN": 0.18, "PBEsol": 0.21, "LAK": 0.15, "HSE06": 0.18, "r²SCAN with spin–orbit coupling": 0.18}, {"member": "SnP (I4mm)", "r²SCAN": 0.33, "PBEsol": 0.39, "LAK": 0.26, "HSE06": 0.32, "r²SCAN with spin–orbit coupling": 0.33}, {"member": "Sn4P3 (R-3m)", "r²SCAN": 4.5, "PBEsol": 4.7, "LAK": 4.2, "HSE06": 4.3, "r²SCAN with spin–orbit coupling": 4.5}], "agreement": {"margin": 0.01, "all methods": {"on_each_member's_sign": {"agree": 4, "disagree": 0}, "on_each_pair's_order": {"agree": 6, "disagree": 0}}, "PBEsol against r²SCAN": {"on_each_member's_sign": {"agree": 4, "disagree": 0}, "on_each_pair's_order": {"agree": 6, "disagree": 0}, "mean_difference": 0.0975, "mean_absolute_difference_as_percent_of_the_mean_size": 7.1, "mean_absolute_difference_in_changes_between_members_as_percent_of_their_mean_size": 4.2}, "LAK against r²SCAN": {"on_each_member's_sign": {"agree": 4, "disagree": 0}, "on_each_pair's_order": {"agree": 6, "disagree": 0}, "mean_difference": -0.127, "mean_absolute_difference_as_percent_of_the_mean_size": 9.2, "mean_absolute_difference_in_changes_between_members_as_percent_of_their_mean_size": 6.5}, "HSE06 against r²SCAN": {"on_each_member's_sign": {"agree": 4, "disagree": 0}, "on_each_pair's_order": {"agree": 6, "disagree": 0}, "mean_difference": -0.065, "mean_absolute_difference_as_percent_of_the_mean_size": 4.7, "mean_absolute_difference_in_changes_between_members_as_percent_of_their_mean_size": 4.9}, "r²SCAN with spin–orbit coupling against r²SCAN": {"on_each_member's_sign": {"agree": 4, "disagree": 0}, "on_each_pair's_order": {"agree": 6, "disagree": 0}, "mean_difference": 0.0, "mean_absolute_difference_as_percent_of_the_mean_size": 0.0, "mean_absolute_difference_in_changes_between_members_as_percent_of_their_mean_size": 0.0}}}]}